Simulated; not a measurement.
{"formula": "BiSc2TeO8", "space_group": "Cmmm", "property": "Bader charges", "method": {"name": "r²SCAN, with Bader's analysis of the density", "program": "our DFT code", "known_error": "In our tests on over 100 crystals, our DFT code's and VASP's mean charges of an element differed by 0.01 e in the median, and by about 0.3 e at most, in perchlorates, where our DFT code's match a calculation with all the electrons."}, "notes": ["Sites are numbered by element in the order of the structure's list, and are given only where an element's atoms differ by 0.05 e or more.", "A Bader charge is not an oxidation state: in a salt it's usually smaller, and in an alloy it also counts how the atoms share the space.", "Our own script averages the atoms' charges, and gives any maximum of the density on a bond between two like atoms of a non-metal or metalloid to those atoms.", "Electrons between the atoms, as in an electride, count as an atom's unless the density has a maximum there.", "The values leave out spin–orbit coupling.", "The remaining notes are on the crystal's structure and ground state.", "By the formula's charges, its Bi or Te has a partly filled s shell, so in the real crystal those ions may split into two valences and open a gap. In our tests BaBiO₃, SrBiO₃ and BiO₂ were metals with one Bi site, but had gaps in lower forms with two."], "structure": {"cell": {"a": 6.678, "b": 6.851, "c": 6.615}, "sites": [["Bi", "2a", 0, 0, 0], ["Sc", "4l", 0, 0.5, 0.2583], ["Te", "2d", 0, 0, 0.5], ["O", "4g", 0.3205, 0, 0], ["O", "4h", 0.2888, 0, 0.5], ["O", "8n", 0, 0.1912, 0.2842]], "relaxed_in": "r²SCAN", "starting_structure": "a calculated one from the Alexandria database"}, "values": {"mean_charges_e": {"Bi": 2.25, "Sc": 2.15, "Te": 3.46, "O": -1.25}, "charges_of_unlike_sites_e": {"O1": -1.21, "O2": -1.3, "O3": -1.25}, "mean_basin_volumes_Å3": {"Bi": 15.6, "Sc": 8.6, "Te": 8.5, "O": 13.8}}, "ground_state": {"method": "r²SCAN", "program": "our DFT code", "energy_above_hull_meV_per_atom": 72, "magnetic_order": "none"}, "notes_on_the_results": {"notes": ["The remaining notes are on the crystal's structure and ground state.", "The ground state's Fermi level lies about 0.8 eV below a gap of about 1.5 eV, with 1 hole between them for every 12 atoms."]}, "run_times": {"this_property": ["Our DFT code, r²SCAN single point with Bader charges (12 atoms, 576 k-points): 59 s on 4 vCPUs (Intel Xeon)."]}}